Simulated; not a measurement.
{"formula": "La6Zn5", "space_group": "Immm", "property": "relaxed structure and formation energy", "method": {"name": "r²SCAN", "program": "dft", "known_error": "On alloys and other crystals with few anions or none in our tests, it missed measured formation enthalpies by 0.05 eV per atom and volumes by 1.5% on average. Its competing phases and elements may have used any of our builds. Put on one zero, their energies agreed within 0.13 meV per atom in nine of ten, but about one magnetic run in fifty ended in another state."}, "notes": ["A learned potential took the relaxation's first steps, and DFT finished it. No distortion of lower symmetry was looked for, except any that an order of spins or orbitals brings, so the crystal may be unstable against one.", "The hull is built from a list of measured and predicted phases of these elements, in the same method. Most of those were relaxed by a learned potential and then loosely by DFT, which in a few left the potential's cell as it was.", "The states at the Fermi level are averaged over about 0.1 eV.", "A label such as La1 counts that element's sites, in the structure's order.", "The formation energy is relative to double hcp La and hcp Zn.", "Our list of phases has no other structure of this formula, so none was compared."], "structure": {"cell": {"a": 5.237, "b": 7.533, "c": 15.693}, "sites": [["La", "4g", 0, 0.2491, 0], ["La", "8l", 0, 0.2472, 0.3374], ["Zn", "2b", 0, 0.5, 0.5], ["Zn", "4i", 0, 0, 0.1702], ["Zn", "4j", 0.5, 0, 0.3252]], "relaxed_in": "r²SCAN", "before_relaxation": {"source": "a calculated one from the Alexandria database", "space_group": "Immm", "cell": {"a": 5.255, "b": 7.531, "c": 15.752}, "sites": [["La", "4g", 0, 0.2511, 0], ["La", "8l", 0, 0.2472, 0.3368], ["Zn", "2b", 0, 0.5, 0.5], ["Zn", "4i", 0, 0, 0.1688], ["Zn", "4j", 0.5, 0, 0.3264]]}}, "values": {"formation_energy_eV_per_atom": -0.263, "energy_above_hull_meV_per_atom": 41, "cohesive_energy_eV_per_atom": 3.08, "band_gap_eV": 0.0, "states_at_fermi_level_per_eV_per_atom": 1.05, "unenhanced_sommerfeld_coefficient_mJ_per_K2_per_mol_of_atoms": 2.46, "density_g_per_cm3": 6.22, "volume_Å3_per_atom": 28.14, "magnetic_order": "none", "dimensions_of_bonding": 3, "is_polar": false, "nearest_neighbours_Å": {"La–Zn": 3.18}, "neighbours": {"La1": "6 Zn (2 at 3.22, 2 at 3.26 and 2 at 3.33 Å) and 6 La (4 at 3.66, 1 at 3.75 and 1 at 3.78 Å)", "La2": "7 Zn (2 at 3.18, 3 at 3.22 and 2 at 3.24 Å) and 6 La at 3.66 to 3.81 Å", "Zn1": "8 La (4 at 3.18 and 4 at 3.22 Å) [cube]", "Zn2": "8 La (2 at 3.22, 4 at 3.24 and 2 at 3.26 Å)", "Zn3": "8 La (2 at 3.18, 4 at 3.22 and 2 at 3.33 Å)"}, "shortest_distances_of_other_pairs_Å": {"Zn–Zn": 3.57}, "lowest_mixture_of_other_formulas": [{"formula": "LaZn", "space_group": "Pm-3m", "share_of_atoms": 0.727, "formation_energy_eV_per_atom": -0.329, "structure_is_from": "the Materials Project"}, {"formula": "La2Zn", "space_group": "I4/mmm", "share_of_atoms": 0.273, "formation_energy_eV_per_atom": -0.242, "structure_is_by_analogy": true}], "energy_above_that_mixture_meV_per_atom": 41}, "notes_on_the_results": {"notes": ["The relaxed crystal is itself among the listed phases, one from Alexandria.", "Weak moments appear on a coarse mesh of k-points, but not on the finest."]}, "run_times": {"relaxation_and_ground_state": ["The learned potential PET-MAD, first guess at the structure, which DFT may not use (11 atoms): 10 s on 4 vCPUs (AMD EPYC).", "r²SCAN single point, 2 runs (11 atoms): 16 s (144 k-points, light settings) and 40 s (36 k-points, spin-polarised) on 4 vCPUs (AMD EPYC).", "r²SCAN single point, 15 runs (spin-polarised): from 11 s (11 atoms, 144 k-points, light settings) to 63 s (11 atoms, 320 k-points) on 16 vCPUs (AMD EPYC), summing to 5.9 min.", "r²SCAN relaxation (11 atoms, 135 k-points, spin-polarised, 5 steps): 40 s on 16 vCPUs (AMD EPYC).", "r²SCAN single point with band energies (11 atoms, 144 k-points, bands at 136 k-points): 20 s on 16 vCPUs (AMD EPYC).", "Together these used 1.9 vCPU-hours."]}}